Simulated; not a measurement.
{"formula": "Sr3Ag2Ge3", "space_group": "Cmcm", "property": "optical response and colour of a metal", "method": {"name": "r²SCAN", "program": "dft", "known_error": "In our tests on 21 metals, its reflectance near 633 nm missed the measured one by 4 percentage points in the median, but by 19 to 28 in copper, TiN and AuAl₂, and in an earlier test by 38 in VN."}, "notes": ["The spectrum is that of independent particles, without local fields or spin–orbit coupling. The free electrons' damping isn't calculated, but taken as 0.1 eV. The transitions between bands are smeared by 0.1 eV, and their lifetimes, which would smooth peaks and dips, are left out.", "A reflectance is a flat surface's at normal incidence, and the colour is that of its mirror reflection in daylight. They and ε are means over polarisations. The film is free-standing and has that mean ε, and the sunlight is AM1.5G. The sphere is far smaller than the wavelength, and a value for a range is a mean over photon energy.", "r²SCAN puts the filled d bands of Ag too high, so any transitions from them begin too low, in a true metal by some tenths of an eV.", "The lowest plasmon is taken as the first energy at which ε₁ rises through zero with an ε₂ under 2, or under 5 if that zero is sharp. The strongest peak of energy loss can lie far higher. Over 8 eV ε₁ often grazes zero, so the plasmon can be many eV wide, and another zero could have counted. Its energy hasn't been tested against measurement."], "values": {"unscreened_plasma_energy_of_free_electrons_eV": 2.69, "least_unscreened_plasma_energy_over_polarisations_eV": 1.56, "polarisation_of_plasmon_and_onset": "along a", "lowest_plasmon_eV": 12.16, "interband_onset_eV": null, "reflectance_percent": {"450 nm": 43, "550 nm": 47, "633 nm": 44, "650 nm": 43}, "permittivity_at_633_nm": {"ε1": 7.3, "ε2": 15}, "interband_ε2": {"0.5 eV": 20, "0.75 eV": 17, "1 eV": 9.0, "1.25 eV": 9.5, "1.5 eV": 12, "2 eV": 15, "3 eV": 10, "5 eV": 5.6}, "colour_CIELAB": {"L*": 73, "a*": -3, "b*": 3, "C*": 4}, "sunlight_absorbed_by_an_opaque_piece_percent": 56, "daylight_through_a_10_nm_film_percent": 28, "width_of_hyperbolic_range_eV": 0.0, "absorption_of_a_small_sphere_in_water_um2_per_um3": {"400 to 700 nm": 17, "700 to 1350 nm": 7.2}, "mean_interband_ε2_from_800_to_2500_nm": 13}, "structure": {"cell": {"a": 4.586, "b": 11.414, "c": 16.058}, "sites": [["Sr", "4c", 0, 0.0874, 0.25], ["Sr", "8f", 0, 0.3665, 0.1012], ["Ag", "8f", 0, 0.34, 0.6123], ["Ge", "4c", 0, 0.7954, 0.25], ["Ge", "8f", 0, 0.0844, 0.0456]], "relaxed_in": "r²SCAN", "starting_structure": "a calculated one from the Alexandria database"}, "ground_state": {"method": "r²SCAN", "program": "dft", "energy_above_hull_meV_per_atom": 28, "magnetic_order": "none"}, "notes_on_the_results": {"notes": ["The free electrons' plasma energy is 2.69 eV (3.6 along a, 2.6 along b and 1.6 along c). The plasmon is given for light polarised along a, where the crystal conducts best. That polarisation's ε₁ first rises through zero at 1.02 eV, but with an ε₂ of 6.7 that is too damped to count as a plasmon. The lowest zero that is sharp, or has little loss, is the plasmon at 12.16 eV.", "Up to 8 eV, the mean ε₂ of the transitions between bands has a local peak of 17 at 2.2 eV. For light polarised along a, the ε₂ of the transitions between bands is already over 1 at 0.3 eV, the lowest energy that is looked at, so no onset is given. A clear window, in which it stays under 1 just above the plasmon, is looked for only where the plasmon lies under 5 eV.", "At 633 nm, depending on the polarisation, it reflects 39% along a, 46% along b and 47% along c, a contrast of 8 points.", "Between 0.5 and 5 eV, a small sphere of it in water absorbs with its most prominent peak at 0.96 eV, where its cross-section for each volume is 9.5 μm² per μm³ and ε is −2.9 + 6.1i for the polarisation that absorbs most. By 5 eV that cross-section has risen further, to 73. The sphere's plasmon needs ε₁ near −3.5 and a small ε₂.", "From 2.32 eV to 3.92 eV, ε₁ is negative for one polarisation and positive for another, and that is the widest of several such stretches. But to count as hyperbolic it has to be larger in size than ε₂ in both, and no such range is 0.05 eV wide. Within that stretch it comes nearest at 3.60 eV, where ε is 1.8 + 8.9i along a, 0.74 + 7.5i along b and −2.0 + 7.2i along c."]}, "run_times": {"this_property": ["r²SCAN single point with independent-particle optics (16 atoms, 160 k-points, 40-point k-mesh for the optics, 258 bands, k·p interpolation between the k-points): 62 s on 16 vCPUs (AMD EPYC)."]}}